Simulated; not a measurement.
{"formula": "V5Si", "space_group": "Cmmm", "property": "surface energy and work function", "of": {"face": "(0 1 0)", "terminations": ["VSi, with V at 1.96 Å beneath it as cut", "V, with V at 0.12 Å and V at 2.11 Å beneath it as cut"]}, "method": {"name": "r²SCAN on a slab", "program": "dft", "known_error": "In our r²SCAN tests on four faces of Fe and Ni, work functions were 0.25 to 1.0 eV too low, and Fe's mean surface energy matched measurement; other magnets' are untested."}, "notes": ["The slab was started in the crystal's magnetic order, and no other was tried at the face.", "The surface stress is rough: in our test on one face of a metal, it went from 0.8 to 1.9 N/m with the mesh and the thickness.", "The moments are sizes, for each element's outermost atoms, however deep those lie. Each is within a sphere whose radius is about 0.4 of its atom's shortest bond, so a change in that bond at the face changes the value by that alone.", "The cut breaks 31.5 V–Si (2.61 to 2.83 Å) and 31.5 V–V (2.51 to 2.92 Å) bonds per nm², for the two new faces together.", "The slab's two sides differ, so its energy and stress are their means, and any pair of numbers is in the order of the terminations.", "The slab is bare and stoichiometric. A learned potential (PET-OMat) chose its cut and starting positions, from which r²SCAN relaxed it, with its middle held. A reconstruction may have been missed, and no other thickness was tried."], "caution": "Some of these results are doubtful; see the notes after them.", "values": {"mean_surface_energy_J_per_m2": 2.26, "work_function_eV": [3.96, 4.89], "mean_tensile_surface_stress_averaged_over_directions_N_per_m": 2.1, "outer_atoms_move_out_from_slab_middle_A": [{"V": 0.08, "Si": -0.16}, {"V": -0.11}], "moment_within_spheres_of_topmost_atoms_μB": [{"V": 1.48}, {"V": 0.0}], "their_moment_within_spheres_in_the_crystal_μB": [{"V": 0.51}, {"V": 0.0}]}, "structure": {"cell": {"a": 4.076, "b": 12.319, "c": 3.12}, "sites": [["V", "2a", 0, 0, 0], ["V", "4i", 0, 0.3305, 0], ["V", "4j", 0, 0.1595, 0.5], ["Si", "2c", 0.5, 0, 0.5]], "relaxed_in": "r²SCAN", "starting_structure": "a calculated one from the Alexandria database", "slab": {"atoms": 24, "thickness_A": 12.3, "surface_cell": {"a": 4.08, "b": 6.24, "gamma": 90.0}}}, "ground_state": {"method": "r²SCAN", "program": "dft", "energy_above_hull_meV_per_atom": 69, "magnetic_order": "antiferromagnetic", "kind_of_order_is_decided_in_this_method": false}, "notes_on_the_results": {"notes": ["Those differ slightly, which adds to the error of any difference between the runs, and can by itself fail a check.", "The remaining notes are on the crystal's structure and ground state.", "The magnetic order is undecided, since the lowest states are too close to rank with confidence. Only some starts reach its moments, and DFT often gives such a metal moments that the real one lacks, so this one's may not be real."]}, "run_times": {"this_property": ["The learned potential PET-OMat, first guess at the structure, which DFT may not use (12 atoms): 11 s on 4 vCPUs (AMD EPYC).", "The learned potential PET-OMat, screening and relaxations of candidate slabs, 4 runs: from 26 s (at most 121 atoms, 1 face) to 1.9 min (at most 96 atoms, 12 faces) on 16 vCPUs, summing to 4.4 min.", "r²SCAN relaxation in a fixed cell, 3 runs (spin-polarised, cell with vacuum): from 94 s (24 atoms, 54 k-points, 5 steps) to 3.5 min (36 atoms, 36 k-points, 7 steps) on 16 vCPUs (AMD EPYC), summing to 7.5 min.", "r²SCAN single point, 9 runs (spin-polarised): from 54 s (12 atoms, 1,377 k-points) to 7.5 min (72 atoms, 45 k-points, cell with vacuum) on 16 vCPUs, summing to 26 min.", "r²SCAN relaxation in a fixed cell, with its SCF unconverged (72 atoms, 18 k-points, spin-polarised, cell with vacuum, 2 steps): 2.0 h on 16 vCPUs (AMD EPYC).", "r²SCAN relaxation in a fixed cell (72 atoms, 18 k-points, spin-polarised, cell with vacuum, 6 steps): 5.2 h on 32 vCPUs (Intel Xeon).", "r²SCAN relaxation in a fixed cell (72 atoms, 18 k-points, spin-polarised, cell with vacuum, 6 steps): 29 min on 16 vCPUs (AMD EPYC).", "Together these used 216 vCPU-hours.", "These runs were for 5 cuts of its faces together."]}}